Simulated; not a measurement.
{"material": "amorphous Ni₇₀Si₂₂Cu₈", "family": "amorphous metals", "design": {"base": "Ni", "second": "Cu", "second_percent": 8, "third": "Si", "third_percent": 22, "fourth": null, "fourth_percent": 0}, "nominal_atomic_percent": {"Cu": 8.0, "Ni": 70.0, "Si": 22.0}, "method": "One cell of this glass, which learned potentials quenched from the melt and DFT then relaxed. One cell's values scatter about the glass's. So fast a quench leaves more disorder than a real glass has, and the composition may really crystallise or unmix. VASP then calculated the cells in r²SCAN at one k-point, without spin. A cell counts as relaxed if no force is over 0.15 eV/Å. For the moduli, our DFT code relaxed the atoms of this cell further, to a tolerance of 0.01 eV/Å, in r²SCAN at one k-point, at VASP's volume and with spin treated as in VASP. No atom moved by more than 0.10 Å. Our DFT code then relaxed the atoms again under each of six strains, at ±1%. A cell gives no moduli if an atom then moves by over 0.15 Å. One k-point is coarse for a metal, so a finer mesh could move the moduli either way. The moduli are Voigt's averages, an upper bound. Neighbours are counted within the mean of their solid-angle shells, and their means are over the atoms. The mean bond length averages each kind of bond's median. The formation energy is from the elements' crystals and molecules, whose runs had their own cutoff and k-meshes, with no correction.", "check_against_measurements": {"summary": "Against measurements on amorphous metals, this method's mean error, and its root-mean-square error in a change, were: density 3% high and 9% (31 cases); Young's modulus 9% low and 17% (58 cases, and 2 with no value). Over amorphous materials of all sorts, they were 1% high and 2% for 50 bond lengths, and 1% high and 13% for 53 coordination numbers. No formation energy or thermal conductivity was compared. Magnetisations were compared almost only for alloys rich in Fe, Co and Ni. The spins start parallel, so a dilute alloy can keep a moment here and really be no ferromagnet, as Co₄₅Y₅₅ did, with 0.12 T. Moduli for which DFT relaxed the atoms under strain, as here, weren't compared with measurements. In those that were, a learned potential proposed how the atoms shift, which relaxes them less fully, and so gives stiffer values. So this record's method is probably further below measured moduli, on average, than that comparison shows.", "properties": {"density": {"bar": "missed, with an error in a change of 9%, against a bar of 5.5% and 80% for predicting no change", "least_change_taken_as_resolved": "10%"}, "Young's modulus": {"bar": "unchecked", "least_change_taken_as_resolved": "22%"}}}, "atoms_in_the_cell": {"Cu": 8, "Ni": 70, "Si": 22}, "density_g_per_cm3": 7.995, "youngs_modulus_gpa": 116.493, "mean_coordination": 12.3, "mean_bond_length_angstrom": 2.486, "formation_energy_ev_per_atom": -0.245, "bulk_modulus_gpa": 205.825, "shear_modulus_gpa": 41.437, "failures": [], "structure_from_the_learned_potential": {"cubic_cell_side_angstrom": 10.307, "positions_angstrom": {"Cu": [[0.859, 1.698, 3.491], [0.365, 0.859, 6.073], [0.27, 2.164, 0.909], [8.95, 2.506, 6.934], [0.266, 5.888, 4.649], [3.422, 3.175, 7.655], [0.069, 8.132, 5.561], [3.22, 8.771, 0.753]], "Ni": [[7.734, 7.407, 1.567], [2.078, 2.331, 9.545], [6.261, 8.433, 3.243], [1.874, 8.763, 7.03], [3.885, 9.738, 5.965], [4.603, 2.345, 2.215], [6.903, 7.746, 9.526], [2.643, 3.453, 3.607], [8.388, 6.126, 8.47], [8.594, 6.432, 6.052], [2.198, 7.328, 8.983], [0.095, 6.009, 9.915], [6.776, 2.682, 5.41], [5.581, 9.908, 9.798], [3.488, 0.79, 0.542], [1.956, 4.873, 8.591], [8.852, 1.685, 4.587], [7.869, 10.257, 8.855], [4.034, 5.428, 4.195], [3.87, 4.614, 1.831], [2.543, 7.262, 4.953], [5.941, 9.287, 7.412], [5.997, 4.986, 9.081], [10.119, 1.459, 8.82], [7.661, 4.492, 7.0], [8.227, 3.742, 9.114], [4.963, 1.464, 6.718], [8.089, 5.335, 2.701], [7.422, 9.813, 1.159], [6.174, 0.002, 5.0], [10.031, 9.612, 7.843], [5.664, 5.962, 1.02], [8.197, 1.846, 0.247], [2.203, 4.526, 5.773], [6.263, 5.34, 5.374], [6.405, 2.09, 8.788], [2.429, 6.48, 0.954], [4.089, 7.218, 2.563], [1.1, 2.839, 7.297], [10.164, 4.878, 7.065], [4.603, 7.286, 9.392], [4.457, 3.115, 10.155], [5.985, 3.901, 3.395], [6.785, 1.406, 2.965], [8.656, 4.234, 4.827], [5.01, 10.123, 2.078], [3.599, 9.405, 8.639], [3.009, 0.624, 3.253], [6.259, 6.753, 7.327], [9.616, 8.79, 1.937], [4.423, 3.577, 5.438], [0.218, 4.037, 3.024], [9.148, 0.908, 2.3], [2.602, 1.839, 5.443], [1.506, 4.306, 0.847], [9.192, 8.194, 9.825], [2.316, 0.81, 7.597], [4.967, 7.441, 5.185], [10.269, 9.836, 3.924], [8.73, 7.452, 3.789], [1.24, 0.032, 1.585], [6.696, 3.647, 1.023], [9.296, 4.161, 0.946], [8.608, 9.896, 5.918], [1.417, 9.839, 9.508], [4.058, 5.538, 7.26], [1.702, 8.274, 2.87], [10.294, 7.278, 7.821], [0.03, 6.369, 2.089], [7.163, 8.093, 5.458]], "Si": [[4.071, 7.796, 7.203], [4.196, 1.248, 8.809], [7.169, 0.955, 6.905], [3.775, 5.259, 9.859], [6.087, 6.196, 3.315], [8.118, 8.277, 7.579], [8.009, 9.749, 3.644], [0.143, 3.712, 9.247], [1.734, 6.387, 6.872], [1.891, 9.735, 4.937], [6.017, 1.436, 0.705], [0.377, 3.262, 5.212], [2.441, 2.402, 1.621], [4.792, 1.679, 4.337], [5.602, 8.227, 1.013], [4.083, 9.033, 3.839], [9.603, 0.009, 0.174], [8.296, 3.072, 2.767], [5.67, 3.723, 7.252], [0.918, 8.052, 0.561], [7.804, 5.637, 0.228], [2.077, 5.735, 3.074]]}}, "structure_relaxed_by_dft": {"cubic_cell_side_angstrom": 10.283, "positions_angstrom": {"Cu": [[0.888, 1.664, 3.493], [0.402, 0.811, 6.062], [0.255, 2.186, 0.953], [8.918, 2.368, 6.89], [0.273, 5.879, 4.629], [3.445, 3.242, 7.705], [10.234, 8.148, 5.593], [3.239, 8.755, 0.738]], "Ni": [[7.718, 7.366, 1.521], [2.052, 2.288, 9.556], [6.275, 8.368, 3.223], [1.826, 8.797, 6.995], [3.878, 9.722, 5.953], [4.598, 2.377, 2.286], [6.869, 7.688, 9.482], [2.568, 3.502, 3.56], [8.379, 6.075, 8.42], [8.56, 6.364, 6.02], [2.144, 7.401, 8.96], [0.126, 6.003, 9.893], [6.764, 2.589, 5.408], [5.577, 9.934, 9.755], [3.507, 0.77, 0.59], [2.0, 4.941, 8.583], [8.898, 1.748, 4.51], [7.822, 10.215, 8.892], [3.998, 5.43, 4.241], [3.938, 4.659, 1.898], [2.565, 7.291, 4.959], [5.946, 9.193, 7.408], [5.962, 4.929, 9.022], [10.064, 1.524, 8.84], [7.69, 4.414, 6.952], [8.274, 3.675, 9.05], [4.875, 1.494, 6.73], [8.046, 5.302, 2.639], [7.397, 9.772, 1.169], [6.161, 10.242, 5.045], [10.0, 9.604, 7.917], [5.655, 6.0, 0.948], [8.159, 1.856, 0.306], [2.179, 4.49, 5.761], [6.26, 5.318, 5.36], [6.32, 2.175, 8.849], [2.419, 6.484, 0.919], [4.076, 7.211, 2.543], [1.12, 2.842, 7.281], [10.164, 4.86, 7.045], [4.578, 7.252, 9.295], [4.346, 3.114, 10.232], [6.075, 3.846, 3.426], [6.788, 1.348, 3.009], [8.587, 4.231, 4.757], [5.053, 10.11, 2.126], [3.602, 9.4, 8.59], [3.015, 0.593, 3.189], [6.284, 6.704, 7.286], [9.57, 8.744, 1.929], [4.398, 3.518, 5.353], [0.153, 3.991, 3.026], [9.132, 0.849, 2.297], [2.615, 1.799, 5.38], [1.576, 4.292, 0.878], [9.158, 8.14, 9.824], [2.348, 0.848, 7.546], [5.027, 7.437, 5.174], [10.227, 9.78, 3.914], [8.707, 7.377, 3.755], [1.201, 0.017, 1.604], [6.611, 3.676, 1.013], [9.296, 4.191, 0.902], [8.536, 10.034, 6.015], [1.481, 9.949, 9.507], [4.057, 5.558, 6.983], [1.726, 8.246, 2.863], [10.267, 7.248, 7.808], [0.038, 6.354, 2.073], [7.229, 8.106, 5.459]], "Si": [[4.018, 7.78, 7.146], [4.15, 1.281, 8.842], [7.013, 0.967, 7.034], [3.796, 5.246, 9.883], [6.012, 6.117, 3.258], [8.132, 8.249, 7.568], [7.995, 9.709, 3.709], [0.219, 3.74, 9.234], [1.725, 6.393, 6.834], [1.897, 9.698, 4.872], [5.975, 1.449, 0.755], [0.352, 3.248, 5.209], [2.45, 2.37, 1.63], [4.789, 1.567, 4.339], [5.59, 8.242, 0.983], [4.081, 8.998, 3.839], [9.581, 0.006, 0.16], [8.263, 3.025, 2.637], [5.66, 3.736, 7.15], [0.927, 8.09, 0.558], [7.762, 5.592, 0.175], [2.081, 5.755, 3.046]]}}, "run_times": ["tight r²SCAN relaxation in our DFT code, 5 runs (100 atoms): 39 to 56 s each on 16 vCPUs (AMD EPYC, Intel Xeon).", "r²SCAN relaxations in our DFT code at a strain of each sign, 17 runs (100 atoms): 39 to 163 s each on 16 vCPUs (AMD EPYC, Intel Xeon)."]}